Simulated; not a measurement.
{"series": "Ta(CH3)* + H* → Ta* + CH4*, on the clean faces of conductors", "what_changes": "the face", "about": "These values are gathered from the members' own records, and the series may have further members that aren't given here. A pair of members is compared in the methods that have both. The methods disagree on it if two put it in opposite orders, each by more than any stated margin, and it's otherwise too close to tell if one is within that margin. Signs are counted likewise. A percentage is null where the mean size is within the margin. Agreement between methods doesn't show that they're right.", "quantities": [{"quantity": "the reaction's energy, in eV", "methods_and_checks": ["Plane-wave PAW DFT. rev-vdW-DF2 made the structures and vibrations, from starts that learned potentials proposed, and r²SCAN+rVV10, optB88-vdW and RPBE are single points on those structures. optB88-vdW is close kin to rev-vdW-DF2, so their agreement shows little, and RPBE has no dispersion, so it binds large fragments too weakly. A star marks what is adsorbed. Each fragment is alone in its cell on a clean face, where a film that grows is crowded and rough. Energies are electronic, with no zero-point energy unless they say so. Against 9 binding energies of H, O and small molecules on Ru, Rh and Ir, derived from measurements, the mean absolute error was 0.33 eV (29% of the mean size) in rev-vdW-DF2, 0.49 (43%) in r²SCAN+rVV10, 0.33 (29%) in optB88-vdW and 0.29 (25%) in RPBE. In rev-vdW-DF2, all of them were too strong. RPBE's error is mostly that of NH₃ and two alkanes, which it binds too weakly or not at all. In rev-vdW-DF2, 7 differences between them of over 0.2 eV (0.61 on average) were 25% off, and 100% had the right sign. So rev-vdW-DF2 missed our pass mark (0.2 eV and 25%, with differences under 50% off and 85% right in sign). Trends between faces are barely tested. No measured case had a halogen, a precursor or a large ligand, or was on Mo or a compound. In all 26 whole reactions that were checked against tabulated enthalpies (of metal halides, carbonyls and RuO₄), all four methods put the way from the gaseous precursor to the film too far uphill, by a mean 1.6 to 1.9 eV a molecule (47% to 57% of the mean size). Their spread doesn't show this error, and how it's shared among the steps is unknown."], "members": [{"member": "Al₃Ta(110)", "rev-vdW-DF2": -0.05, "r²SCAN+rVV10": 0.06, "optB88-vdW": -0.06, "RPBE": -0.25}, {"member": "TaSi₂(10-12)", "rev-vdW-DF2": 0.64, "r²SCAN+rVV10": 0.84, "optB88-vdW": 0.59, "RPBE": 0.48}, {"member": "ε-TaN(10-11)", "rev-vdW-DF2": 1.25, "r²SCAN+rVV10": 1.44, "optB88-vdW": 1.26, "RPBE": 1.35}], "agreement": {"margin": 0.05, "all methods but RPBE": {"on_each_member's_sign": {"agree": 2, "disagree": 1}, "on_each_pair's_order": {"agree": 3, "disagree": 0}}, "all methods": {"on_each_member's_sign": {"agree": 2, "disagree": 1}, "on_each_pair's_order": {"agree": 3, "disagree": 0}}, "r²SCAN+rVV10 against rev-vdW-DF2": {"on_each_member's_sign": {"agree": 2, "disagree": 0, "too_close_to_tell": 1}, "on_each_pair's_order": {"agree": 3, "disagree": 0}, "mean_difference": 0.167, "mean_absolute_difference_as_percent_of_the_mean_size": 25.8, "mean_absolute_difference_in_changes_between_members_as_percent_of_their_mean_size": 6.9}, "optB88-vdW against rev-vdW-DF2": {"on_each_member's_sign": {"agree": 2, "disagree": 0, "too_close_to_tell": 1}, "on_each_pair's_order": {"agree": 3, "disagree": 0}, "mean_difference": -0.0167, "mean_absolute_difference_as_percent_of_the_mean_size": 3.6, "mean_absolute_difference_in_changes_between_members_as_percent_of_their_mean_size": 4.6}, "RPBE against rev-vdW-DF2": {"on_each_member's_sign": {"agree": 2, "disagree": 0, "too_close_to_tell": 1}, "on_each_pair's_order": {"agree": 3, "disagree": 0}, "mean_difference": -0.0867, "mean_absolute_difference_as_percent_of_the_mean_size": 23.7, "mean_absolute_difference_in_changes_between_members_as_percent_of_their_mean_size": 23.1}}}, {"quantity": "the barrier, as the rise from the reactants to the highest of them, the top and the products, in eV", "methods_and_checks": ["Plane-wave PAW DFT. rev-vdW-DF2 made the structures and vibrations, from starts that learned potentials proposed, and r²SCAN+rVV10, optB88-vdW and RPBE are single points on those structures. optB88-vdW is close kin to rev-vdW-DF2, so their agreement shows little, and RPBE has no dispersion, so it binds large fragments too weakly. A star marks what is adsorbed. Each fragment is alone in its cell on a clean face, where a film that grows is crowded and rough. Energies are electronic, with no zero-point energy unless they say so. Against 15 barriers of small molecules on Ru, Rh, Ir and NiAl, derived from measurements (three are those of functionals that match molecular beams, one of them RPBE), the mean absolute error was 0.41 eV (46% of the mean size) in rev-vdW-DF2, 0.50 (55%) in r²SCAN+rVV10, 0.35 (39%) in optB88-vdW and 0.16 (18%) in RPBE. On average rev-vdW-DF2 put the 7 from the gas 0.56 eV (77%) too low, the 5 splittings on the surface 0.29 eV (31%) too low and the 3 recombinations 0.28 eV (22%) too high. In rev-vdW-DF2, 29 differences between them of over 0.2 eV (0.87 on average) were 58% off, and 86% had the right sign. So rev-vdW-DF2 missed our pass mark (0.2 eV and 25%, with differences under 50% off and 85% right in sign). RPBE met it. Trends between faces are barely tested. No measured case had a halogen, a precursor or a large ligand, or was on Mo or a silicide. In all 26 whole reactions that were checked against tabulated enthalpies (of metal halides, carbonyls and RuO₄), all four methods put the way from the gaseous precursor to the film too far uphill, by a mean 1.6 to 1.9 eV a molecule (47% to 57% of the mean size). Their spread doesn't show this error, and how it's shared among the steps is unknown."], "members": [{"member": "Al₃Ta(110)", "note": "The minimum just before the top, with the reactants side by side, lies 0.49 eV below them apart, so the barrier from there is that much higher.", "rev-vdW-DF2": 0.47, "r²SCAN+rVV10": 0.35, "optB88-vdW": 0.55, "RPBE": 0.39}, {"member": "TaSi₂(10-12)", "rev-vdW-DF2": 0.95, "r²SCAN+rVV10": 1.06, "optB88-vdW": 1.0, "RPBE": 0.94}, {"member": "ε-TaN(10-11)", "rev-vdW-DF2": 1.55, "r²SCAN+rVV10": 1.79, "optB88-vdW": 1.55, "RPBE": 1.44}], "agreement": {"margin": 0.05, "all methods but RPBE": {"on_each_member's_sign": {"agree": 3, "disagree": 0}, "on_each_pair's_order": {"agree": 3, "disagree": 0}}, "all methods": {"on_each_member's_sign": {"agree": 3, "disagree": 0}, "on_each_pair's_order": {"agree": 3, "disagree": 0}}, "r²SCAN+rVV10 against rev-vdW-DF2": {"on_each_member's_sign": {"agree": 3, "disagree": 0}, "on_each_pair's_order": {"agree": 3, "disagree": 0}, "mean_difference": 0.0767, "mean_absolute_difference_as_percent_of_the_mean_size": 15.8, "mean_absolute_difference_in_changes_between_members_as_percent_of_their_mean_size": 33.3}, "optB88-vdW against rev-vdW-DF2": {"on_each_member's_sign": {"agree": 3, "disagree": 0}, "on_each_pair's_order": {"agree": 3, "disagree": 0}, "mean_difference": 0.0433, "mean_absolute_difference_as_percent_of_the_mean_size": 4.4, "mean_absolute_difference_in_changes_between_members_as_percent_of_their_mean_size": 7.4}, "RPBE against rev-vdW-DF2": {"on_each_member's_sign": {"agree": 3, "disagree": 0}, "on_each_pair's_order": {"agree": 3, "disagree": 0}, "mean_difference": -0.0667, "mean_absolute_difference_as_percent_of_the_mean_size": 6.7, "mean_absolute_difference_in_changes_between_members_as_percent_of_their_mean_size": 9.3}}}]}